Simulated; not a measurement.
{"formula": "PdCrF6", "space_group": "R-3", "property": "refractive index and optical absorption", "method": {"name": "r²SCAN+U by independent particles, moved to HSE06's gap, without excitons, local fields, phonons or spin–orbit coupling", "program": "dft", "known_error": "We have no test on magnets, and in our tests on 54 other crystals with direct gaps over 1.2 eV, it missed the refractive index measured below the gap by 3% on average."}, "notes": ["The onsets share the error of HSE06's gap. In our tests on 44 magnetic insulators of 3d metals, HSE06 missed the measured gap, mostly an edge of absorption, by 0.7 eV on average, and was usually too wide.", "The remaining notes are on the crystal's structure and ground state.", "r²SCAN+U can choose the wrong magnetic order, or give one to a crystal that really has none."], "caution": "Some of these results are doubtful; see the notes after them.", "structure": {"cell": {"a": 4.924, "c": 13.676}, "sites": [["Pd", "3a", 0, 0, 0], ["Cr", "3b", 0, 0, 0.5], ["F", "18f", 0.0211, 0.348, 0.0863]], "relaxed_in": "r²SCAN+U (U = 1 eV on Cr)", "starting_structure": "a calculated one from the Open Quantum Materials Database"}, "values": {"refractive_index_at_long_wavelengths": 1.95, "electronic_permittivity": 3.82, "refractive_index_at_589_nm": 2.18, "refractive_index_at_589_nm_by_polarisation": {"across c": 2.15, "along c": 2.24}, "birefringence_at_long_wavelengths": 0.157, "birefringence_at_589_nm": 0.366, "abbe_number": null, "onset_of_direct_absorption_at_1_per_μm_eV": 2.42, "onset_above_band_gap_eV": 0.04, "onset_of_direct_absorption_at_10_per_μm_eV": 2.57, "direct_absorption_at_589_nm_per_μm": 0, "efficiency_of_an_ideal_solar_cell_0.5_μm_thick_by_direct_absorption_percent": 13.7}, "ground_state": {"method": "r²SCAN+U", "program": "dft", "energy_above_hull_meV_per_atom": 42, "magnetic_order": "antiferromagnetic"}, "notes_on_the_results": {"notes": ["Every transition is moved up by 1.55 eV, which makes the least direct gap 2.42 eV, as in HSE06. The band gap in HSE06 is 2.38 eV, and without phonons nothing is absorbed between the two.", "The transition across r²SCAN+U's least direct gap is forbidden or nearly so: its Kane energy 2|p|²/m is under 0.01 eV. No transition at that point up to 3.0 eV higher has a mean Kane energy of 1 eV.", "The polarisations' onsets lie close together: their spread, from where one reaches 1 per μm to where all do, is 0.04 eV.", "Up to 9 eV, the mean ε₂, smoothed by 0.1 eV, has 5 peaks, of which the lowest in energy and the most prominent are 3.2 at 2.7 eV, 4.8 at 3.6 eV, 2.6 at 5.9 eV and 3.4 at 8.0 eV.", "The mean index rises by 0.4433 from 656 to 486 nm, for an Abbe number of 2.7, which doesn't count, since the crystal absorbs at or near those wavelengths.", "Sunlight (AM1.5G) offers 7.7 mA/cm² above the band gap of 2.38 eV, of which a film 500 nm thick on a mirror, with no reflection at its front, absorbs 7.2. With only the radiative loss of a perfect absorber with that gap, a film's efficiency would be 13.7%. That is as uncertain as the absorption near the edge.", "The shift exceeds the gap that it corrects, so the strength of the absorption near the edge is uncertain. Where that absorption is strong, the index is uncertain too, even at long wavelengths. In a magnet one shift for all transitions is crude, and those within an ion's own shell, which colour many such crystals, are missing. Its magnetic order, with its orbitals, has less symmetry than the given structure, and so adds to any difference between polarisations. Domains, or warmth, would average that part out.", "The order of its spins splits polarisations that the given structure makes alike, so the spread of the onsets is unsure, and the birefringence may owe something to that order.", "The remaining notes are on the crystal's structure and ground state.", "In its magnetic order, a distortion strains the crystal by up to 2.7% and shifts atoms by up to 0.07 Å, which is averaged out in the structure that is given.", "The crystal has moments on Pd, which has no U, and in our tests on such compounds the gap in r²SCAN+U was typically a third of HSE06's."]}, "run_times": {"this_property": ["HSE06 single point with band energies (16 atoms, 48 k-points, bands at 7 k-points, spin-polarised): 43 s on 16 vCPUs (AMD EPYC).", "r²SCAN+U single point with independent-particle optics (16 atoms, 200 k-points, 100-point k-mesh for the optics, 138 bands, k·p interpolation between the k-points, spin-polarised): 58 s on 16 vCPUs (AMD EPYC).", "r²SCAN+U single point with independent-particle optics (16 atoms, 200 k-points, 1 k-point for the optics, 41 empty bands, spin-polarised): 31 s on 16 vCPUs (AMD EPYC).", "Together these used 35 vCPU-minutes."]}}